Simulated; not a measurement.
{"material": "amorphous LaAlO₃", "defect": "interstitial B", "method": "These results are calculated by density functional theory, in the hybrid HSE06 unless a key names another functional. The film is modelled by 6 periodic cells, with no surface, which were chosen from 8 for a low energy and a wide gap. First the learned potential PET-MAD-S 1.6 quenched them from the melt at about 60 K/ps, with springs to keep hot anions from pairing. r²SCAN then aged each by keeping whichever of over 100 local disturbances lowered it, and r²SCAN+rVV10 relaxed it to zero stress. Plain r²SCAN then relaxed its atoms once more. Each site is a random hollow of a cell. The film only relaxes about the defect, and isn't melted or annealed with it, so an impurity that was there during growth may be bonded otherwise. The search can move the defect by a bond or more, and to another place at each charge. Our plane-wave PAW DFT code relaxed each charge at fixed volume and spin, first in r²SCAN (500 eV) from distorted starts and from the neighbouring charges' structures, and then in HSE06 (450 eV) from the best of those, at the k-point (¼, ¼, ¼), with Γ too for the band edges. Spin–orbit coupling and zero-point motion are left out. Charged cells have Kumagai and Oba's correction, and vertical levels that of Gake et al., both in our own code, with the film's dielectric constants from perturbation theory in r²SCAN, at Γ in one to three of its cells.", "known_error": "In our tests, mostly on vacancies, H and main-group guests in oxides and nitrides, a site's thermodynamic level in HSE06 moved by 0.05 eV in VASP at the same structures (root mean square), by 0.2 in a cell four times as large, and by 0.2 with 60% more starts, which moved a mean of six sites by 0.1. Most hardly moved, and a few by 1 eV or more. Those starts moved HSE06's vertical levels by 0.4 eV, and formation energies in both HSE06 and r²SCAN by 0.2, apart from two sites in Si₃N₄. Where we compared them, HSE06's gaps of such cells lay from about 1.5 eV under measured ones (SiO₂ and AlN) to about 1 over (Nb₂O₅), so whether a level near an edge is in a real film's gap isn't settled.", "check_against_measurements": "In HSE06, eleven vertical levels in amorphous oxides were 0.9 eV from measured absorption, photoemission and detrapping energies (root mean square), which misses our bar of 0.6, though an absorption also has the attraction that these leave out. The error in a change was 1.2 eV, against 2.1 for predicting none. HSE06's thermodynamic levels in two silicate glasses failed against redox potentials in melts: under 80% of pairs were in order, and changes were worse than predicting none. A melt compensates each charge and these cells don't, and the errors follow the defect's charge, by about 1 eV for each unit.", "definitions": "A level is the Fermi level at which two relaxed charges are equal in energy, whatever barrier lies between them. A vertical level keeps the atoms of its first charge, and has no attraction between electron and hole. Each method's edges are its own highest filled and lowest empty levels of the same cell with nothing added. They can be tail states, and they and the film's own traps can lie on the miscoordinated atoms that a fast quench leaves. U is the level at which a charge gains an electron less that at which it loses one. It is given only at sites where every carrier is on or beside the defect, and the spin on the B changes in both steps with no bond between anions made or broken, so its mean needn't be the difference of the mean levels. A carrier counts as spread if under about half of it lies in a sphere of 15 atoms' volume. So small a cell can't hold a shallow, hydrogen-like state. A state with no unpaired electron is spin-restricted. Each method has its own state of each charge, which is the lowest that it found, except that one with a spread carrier has to be 0.7 eV lower to count, and one with a carrier trapped elsewhere 0.5 eV. Charges that weren't tried can be lower, as the film itself can trap further carriers. A bond is any contact within 0.45 Å of the covalent radii's sum that no third atom bridges at over 80°. Formation energies have the Fermi level at the method's own valence edge, and exchange atoms with α-rhombohedral B. They leave out what the glass itself gained, where undoing the defect shows a gain. If the B held all the change, its formal valence would be the charge. An atom's spin or share is that in its Voronoi cell.", "charges_tried": ["+3", "+2", "+1"], "site": "2 of 6", "place_angstrom": [6.96, 0.58, 2.12], "the_host_cells_atoms_by_number_of_bonds_in_r2scan": {"Al": {"4": 21}, "La": {"6": 4, "7": 9, "8": 5, "9": 3}, "O": {"3": 17, "4": 43, "5": 3}}, "structure_before_relaxing_made_from_the_r2scan_host": {"lattice_angstrom": [[11.411, -0.065, 0.473], [-0.072, 11.292, -0.058], [0.481, -0.054, 11.593]], "positions_angstrom": {"Al1": [11.92, 5.52, 1.99], "Al2": [7.65, 8.76, 8.84], "Al3": [3.62, 9.73, 10.02], "Al4": [2.26, 4.85, 5.57], "Al5": [9.8, 1.09, 1.59], "Al6": [4.79, 3.87, 7.69], "Al7": [2.15, 7.43, 3.64], "Al8": [1.24, 0.4, 2.74], "Al9": [10.94, 6.61, 10.83], "Al10": [7.54, 11.59, 9.66], "Al11": [1.24, 2.41, 1.08], "Al12": [5.51, 10.56, 7.52], "Al13": [8.91, 5.59, 6.35], "Al14": [5.72, 2.47, 2.83], "Al15": [5.04, 7.95, 3.65], "Al16": [11.21, 4.38, 7.81], "Al17": [11.03, 9.11, 3.89], "Al18": [5.98, 10.92, 4.45], "Al19": [9.51, 6.64, 3.52], "Al20": [9.07, 0.08, 4.43], "Al21": [2.03, 7.95, 8.75], "La22": [8.03, 2.12, 7.08], "La23": [11.22, 7.58, 7.05], "La24": [10.89, 3.4, 4.6], "La25": [10.33, 2.48, 10.2], "La26": [11.61, 0.79, 6.89], "La27": [2.59, 9.81, 5.88], "La28": [4.68, 11.22, 0.88], "La29": [6.4, 4.93, 4.74], "La30": [2.49, 4.85, 9.91], "La31": [4.94, 7.1, 7.62], "La32": [2.52, 1.21, 9.29], "La33": [8.25, 9.52, 1.08], "La34": [7.91, 5.55, 9.33], "La35": [8.18, 4.66, 1.39], "La36": [7.71, 8.44, 5.52], "La37": [4.89, 7.22, 0.02], "La38": [5.85, 3.12, 10.69], "La39": [0.9, 8.65, 0.45], "La40": [3.65, 1.87, 5.25], "La41": [10.57, 10.08, 9.61], "La42": [3.56, 4.71, 2.23], "O43": [9.11, 0.75, 8.87], "O44": [8.82, 0.12, 2.7], "O45": [9.65, 6.81, 5.29], "O46": [10.56, 2.89, 7.22], "O47": [4.68, 3.48, 3.88], "O48": [9.83, 9.89, 4.88], "O49": [9.22, 5.48, -0.69], "O50": [0.68, 5.33, 6.11], "O51": [7.92, 3.22, 9.22], "O52": [4.08, 0.08, 10.56], "O53": [10.43, 5.29, 2.9], "O54": [11.34, 1.49, 2.53], "O55": [7.36, 6.26, 6.75], "O56": [5.52, 7.23, 5.2], "O57": [8.68, 4.12, 5.49], "O58": [3.75, 9.01, 11.64], "O59": [9.81, 11.26, 0.18], "O60": [1.78, 3.25, 4.93], "O61": [10.53, 8.25, 11.41], "O62": [6.6, 7.56, 9.55], "O63": [9.93, 1.41, 5.13], "O64": [9.84, 5.5, 7.81], "O65": [6.07, 9.25, 0.84], "O66": [1.69, 0.32, 4.42], "O67": [11.75, 6.11, 0.35], "O68": [5.41, 0.83, 3.42], "O69": [0.8, 8.3, 4.4], "O70": [10.1, 8.11, 2.78], "O71": [1.58, 6.9, 2.04], "O72": [3.97, 3.02, 9.0], "O73": [4.21, 9.69, 8.34], "O74": [3.37, 7.13, 9.54], "O75": [4.88, 10.88, 5.86], "O76": [2.4, 1.2, 1.7], "O77": [0.5, 7.11, 8.93], "O78": [2.4, 7.83, 7.04], "O79": [4.92, 2.62, 1.3], "O80": [9.18, 8.35, 8.1], "O81": [8.06, 9.93, 10.06], "O82": [2.54, 0.83, 6.97], "O83": [7.84, 6.34, 3.25], "O84": [6.92, 0.94, 11.19], "O85": [3.41, 8.65, 3.8], "O86": [6.45, 0.52, 8.38], "O87": [5.79, 3.03, 6.52], "O88": [11.96, 4.01, 9.31], "O89": [1.6, 2.62, 10.98], "O90": [6.64, 9.19, 7.42], "O91": [9.86, 2.6, 12.53], "O92": [7.56, -0.02, 5.32], "O93": [5.54, 5.1, 8.67], "O94": [6.94, 5.09, 11.51], "O95": [2.67, 5.9, 4.26], "O96": [6.22, 9.33, 3.75], "O97": [4.9, 6.7, 2.41], "O98": [0.39, 9.89, 7.0], "O99": [1.85, 9.47, 9.71], "O100": [3.58, 5.05, -0.03], "O101": [11.72, 0.84, 9.28], "O102": [1.25, 4.02, 1.84], "O103": [11.96, 10.05, 2.72], "O104": [3.56, 4.73, 6.75], "O105": [7.18, 3.36, 3.02], "B106": [6.96, 0.58, 2.12]}}, "gap_in_hse06_ev": 5.29, "gap_in_r2scan_ev": 4.23, "levels": [{"charges": "+3/+2", "above_valence_edge_in_hse06_ev": 4.56, "below_conduction_edge_in_hse06_ev": 0.73, "above_valence_edge_in_r2scan_ev": 3.68}, {"charges": "+2/+1", "above_valence_edge_in_hse06_ev": 3.65, "below_conduction_edge_in_hse06_ev": 1.64, "above_valence_edge_in_r2scan_ev": 2.94}, {"charges": "+3/+1", "above_valence_edge_in_hse06_ev": 4.11, "below_conduction_edge_in_hse06_ev": 1.19, "above_valence_edge_in_r2scan_ev": 3.31}], "vertical_levels": [{"from_charge": "+2", "to_charge": "+3", "above_valence_edge_in_hse06_ev": 2.3, "below_conduction_edge_in_hse06_ev": 2.99}, {"from_charge": "+1", "to_charge": "+2", "above_valence_edge_in_hse06_ev": 1.31, "below_conduction_edge_in_hse06_ev": 3.98}], "u_by_charge_in_hse06_ev": {"+2": -0.91}, "states_in_hse06": [{"charge": "+3", "unpaired_electrons": 0, "lowest_of_the_charges_tried_at_fermi_levels": "below 4.11 eV", "formation_energy_in_r2scan_ev": -8.07, "correction_included_in_hse06_ev": 0.96, "bonds_of_the_added_B": "O at 1.36, O at 1.37, O at 1.38 Å", "unpaired_electrons_tried_in_either_method": [0], "starts": {"HSE06": 1, "r²SCAN": 12}, "largest_force_ev_per_angstrom": 0.042, "relaxed_positions_of_atoms_that_moved_over_0.15_angstrom": {"Al1": [11.96, 5.5, 2.14], "Al4": [2.72, 4.99, 5.46], "Al5": [10.07, 0.32, 1.46], "Al7": [2.22, 7.59, 3.65], "Al8": [1.1, 0.58, 2.77], "Al9": [10.74, 6.29, 11.06], "Al10": [7.66, 11.63, 9.42], "Al13": [8.94, 5.49, 6.25], "Al14": [6.04, 2.33, 2.38], "Al16": [11.46, 4.2, 7.5], "Al17": [11.16, 9.13, 4.08], "Al21": [1.87, 7.85, 8.98], "La22": [7.96, 2.13, 6.87], "La24": [10.86, 3.24, 4.51], "La25": [10.26, 2.63, 9.76], "La26": [11.32, 0.53, 6.85], "La27": [2.61, 9.62, 6.18], "La28": [4.32, 11.12, 0.96], "La29": [6.09, 4.96, 5.03], "La30": [2.38, 4.81, 10.07], "La31": [4.91, 7.1, 7.81], "La32": [2.45, 1.28, 9.14], "La33": [7.95, 8.91, 1.53], "La35": [7.97, 5.04, 1.41], "La37": [4.76, 7.32, 0.0], "La38": [5.73, 3.28, 10.65], "La39": [0.77, 8.71, 0.57], "La40": [3.58, 1.62, 5.08], "La42": [3.77, 4.76, 2.3], "O43": [9.15, 0.69, 8.5], "O44": [8.96, -0.29, 2.67], "O46": [10.61, 2.76, 7.07], "O47": [6.14, 3.97, 2.97], "O48": [9.97, 9.93, 5.06], "O49": [9.37, 4.83, -0.72], "O50": [1.0, 4.7, 5.63], "O51": [8.06, 3.3, 8.89], "O54": [11.26, 1.42, 2.24], "O57": [8.57, 4.09, 5.3], "O58": [3.61, 9.11, 11.65], "O59": [10.48, 10.18, 0.51], "O60": [3.54, 3.72, 4.51], "O61": [9.48, 7.23, 11.82], "O63": [9.71, 1.4, 5.01], "O64": [10.09, 5.35, 7.58], "O65": [5.86, 9.33, 0.8], "O66": [1.2, 1.31, 4.34], "O67": [11.68, 6.05, 0.5], "O68": [5.55, 0.94, 3.43], "O69": [0.91, 8.33, 4.61], "O70": [10.41, 8.11, 2.87], "O74": [3.29, 7.1, 9.69], "O77": [0.24, 7.23, 9.3], "O78": [2.2, 7.67, 7.27], "O79": [4.82, 2.36, 1.15], "O80": [9.13, 8.18, 8.24], "O82": [2.39, 0.66, 6.78], "O83": [7.96, 6.81, 3.06], "O84": [7.45, 1.3, 10.99], "O85": [3.45, 8.85, 3.83], "O88": [12.21, 3.9, 9.01], "O91": [9.67, 1.15, 11.77], "O92": [7.58, -0.18, 5.3], "O93": [5.68, 5.03, 8.74], "O95": [3.0, 6.22, 4.31], "O97": [4.96, 6.83, 2.37], "O98": [0.33, 9.76, 7.15], "O103": [12.18, 10.12, 3.04], "O104": [3.81, 5.1, 6.84], "O105": [7.59, 2.29, 1.52], "B106": [7.89, 1.59, 0.38]}}, {"charge": "+2", "unpaired_electrons": 1, "carriers": "on or beside the defect", "formation_energy_in_r2scan_ev": -4.4, "correction_included_in_hse06_ev": 0.57, "bonds_of_the_added_B": "O at 1.42, O at 1.43, O at 1.43 Å", "atoms_with_most_spin": [{"atom": "B106", "spin": 0.4}, {"atom": "La35", "spin": 0.15, "from_the_added_atom_angstrom": 2.8, "bonds": "O at 2.20, O at 2.35, O at 2.44, O at 2.50, O at 2.87 Å"}], "other_minima": [{"uncorrected_energy_over_this_in_hse06_ev": -0.35, "unpaired_electrons": 1, "carriers": "some trapped elsewhere in the film"}], "unpaired_electrons_tried_in_either_method": [1], "starts": {"HSE06": 2, "r²SCAN": 28}, "largest_force_ev_per_angstrom": 0.029, "relaxed_positions_of_atoms_that_moved_over_0.15_angstrom": {"Al4": [2.42, 5.01, 5.51], "Al5": [10.08, 0.58, 1.54], "Al9": [10.91, 6.43, 10.79], "Al10": [7.67, 11.67, 9.58], "Al14": [5.73, 2.22, 2.47], "Al16": [11.36, 4.4, 7.7], "La22": [7.94, 2.14, 6.93], "La24": [11.03, 3.34, 4.59], "La25": [10.21, 2.64, 9.9], "La28": [4.29, 11.01, 0.99], "La29": [6.32, 5.1, 4.82], "La33": [8.13, 9.26, 1.16], "La35": [8.16, 4.74, 1.22], "La38": [5.82, 3.26, 10.67], "La39": [0.57, 8.72, 0.44], "O43": [9.14, 0.77, 8.63], "O44": [8.94, -0.16, 2.66], "O46": [10.74, 2.93, 7.0], "O47": [5.22, 3.5, 3.55], "O49": [9.3, 5.15, -0.8], "O50": [0.8, 5.37, 6.01], "O51": [7.95, 3.3, 8.94], "O59": [10.39, 10.53, 0.43], "O60": [2.15, 3.45, 4.7], "O61": [10.2, 7.92, 11.4], "O79": [4.71, 2.35, 1.08], "O83": [7.83, 6.16, 3.17], "O84": [7.5, 1.23, 11.21], "O86": [6.39, 0.57, 8.52], "O88": [12.08, 3.94, 9.19], "O91": [9.72, 1.72, 12.12], "O95": [2.85, 6.07, 4.22], "O104": [3.73, 4.94, 6.69], "O105": [7.34, 2.45, 1.79], "B106": [7.83, 2.01, 0.52]}}, {"charge": "+1", "unpaired_electrons": 0, "carriers": "on or beside the defect", "lowest_of_the_charges_tried_at_fermi_levels": "above 4.11 eV", "formation_energy_in_r2scan_ev": -1.46, "correction_included_in_hse06_ev": 0.17, "bonds_of_the_added_B": "O at 1.38, O at 1.43, La at 2.95 Å", "other_minima": [{"uncorrected_energy_over_this_in_hse06_ev": 0.2, "unpaired_electrons": 0}], "unpaired_electrons_tried_in_either_method": [0, 2], "starts": {"HSE06": 2, "r²SCAN": 29}, "largest_force_ev_per_angstrom": 0.028, "relaxed_positions_of_atoms_that_moved_over_0.15_angstrom": {"Al4": [2.38, 5.03, 5.56], "Al5": [10.03, 0.62, 1.58], "Al9": [10.92, 6.47, 10.79], "Al10": [7.74, 11.64, 9.33], "Al14": [5.74, 2.36, 2.7], "Al16": [11.35, 4.44, 7.71], "La22": [7.97, 2.17, 6.81], "La25": [10.18, 2.63, 9.85], "La26": [11.43, 0.67, 6.96], "La28": [4.35, 11.06, 1.08], "La33": [8.06, 9.49, 1.07], "La39": [0.57, 8.78, 0.47], "La41": [10.64, 9.97, 9.69], "La42": [3.48, 4.84, 2.32], "O43": [9.19, 0.71, 8.37], "O44": [9.09, -0.23, 2.79], "O46": [10.76, 2.95, 7.03], "O47": [4.71, 3.45, 3.67], "O48": [9.88, 9.83, 5.09], "O49": [9.32, 5.18, -0.79], "O50": [0.79, 5.46, 6.08], "O51": [8.06, 3.32, 8.83], "O59": [10.54, 10.65, 0.44], "O60": [1.97, 3.48, 4.78], "O61": [10.28, 8.02, 11.36], "O65": [5.88, 9.31, 0.78], "O66": [1.58, 0.48, 4.51], "O76": [2.41, 1.24, 1.85], "O79": [5.14, 2.16, 1.08], "O83": [7.86, 6.26, 3.11], "O84": [7.86, 1.44, 10.81], "O87": [5.7, 3.06, 6.4], "O88": [12.05, 3.95, 9.21], "O91": [9.59, 1.89, 12.29], "O95": [2.83, 6.1, 4.28], "O98": [0.4, 9.83, 7.14], "O100": [3.68, 4.94, 0.02], "O101": [11.6, 0.84, 9.41], "O103": [12.02, 10.06, 2.88], "O104": [3.65, 4.91, 6.76], "O105": [7.19, 3.3, 2.87], "B106": [8.07, 1.03, 0.32]}}]}